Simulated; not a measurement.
{"formula": "Y2Rh5Ga4", "space_group": "Fmmm", "property": "optical response and colour of a metal", "method": {"name": "r²SCAN", "program": "dft", "known_error": "In our tests on 21 metals, its reflectance near 633 nm missed the measured one by 4 percentage points in the median, but by 19 to 28 in copper, TiN and AuAl₂, and in an earlier test by 38 in VN."}, "notes": ["The spectrum is that of independent particles, without local fields or spin–orbit coupling. The free electrons' damping isn't calculated, but taken as 0.1 eV. The transitions between bands are smeared by 0.1 eV, and their lifetimes, which would smooth peaks and dips, are left out.", "A reflectance is a flat surface's at normal incidence, and the colour is that of its mirror reflection in daylight. They and ε are means over polarisations. The film is free-standing and has that mean ε, and the sunlight is AM1.5G. The sphere is far smaller than the wavelength, and a value for a range is a mean over photon energy.", "The lowest plasmon is taken as the first energy at which ε₁ rises through zero with an ε₂ under 2, or under 5 if that zero is sharp. The strongest peak of energy loss can lie far higher. Over 8 eV ε₁ often grazes zero, so the plasmon can be many eV wide, and another zero could have counted. Its energy hasn't been tested against measurement."], "structure": {"cell": {"a": 5.675, "b": 9.439, "c": 14.588}, "sites": [["Y", "8i", 0, 0, 0.3772], ["Rh", "4a", 0, 0, 0], ["Rh", "8e", 0.25, 0.25, 0], ["Rh", "8f", 0.25, 0.25, 0.25], ["Ga", "16m", 0, 0.1567, 0.1308]], "relaxed_in": "r²SCAN", "starting_structure": "a calculated one from the Alexandria database"}, "values": {"unscreened_plasma_energy_of_free_electrons_eV": 3.37, "least_unscreened_plasma_energy_over_polarisations_eV": 2.12, "polarisation_of_plasmon_and_onset": "along c", "lowest_plasmon_eV": 12.64, "interband_onset_eV": null, "reflectance_percent": {"450 nm": 52, "550 nm": 56, "633 nm": 60, "650 nm": 60}, "permittivity_at_633_nm": {"ε1": -3.6, "ε2": 18}, "interband_ε2": {"0.5 eV": 107, "0.75 eV": 68, "1 eV": 36, "1.25 eV": 28, "1.5 eV": 20, "2 eV": 17, "3 eV": 8.3, "5 eV": 6.5}, "plasmonic_quality_−ε1/ε2_at_633_nm": 0.2, "colour_CIELAB": {"L*": 80, "a*": 2, "b*": 5, "C*": 5}, "sunlight_absorbed_by_an_opaque_piece_percent": 39, "daylight_through_a_10_nm_film_percent": 29, "width_of_hyperbolic_range_eV": 0.0, "absorption_of_a_small_sphere_in_water_um2_per_um3": {"400 to 700 nm": 21, "700 to 1350 nm": 4.3}, "mean_interband_ε2_from_800_to_2500_nm": 48}, "ground_state": {"method": "r²SCAN", "program": "dft", "energy_above_hull_meV_per_atom": 78, "magnetic_order": "none"}, "notes_on_the_results": {"notes": ["The free electrons' plasma energy is 3.37 eV (2.1 along a, 2.1 along b and 5.0 along c). The plasmon is given for light polarised along c, where the crystal conducts best. That polarisation's ε₁ first rises through zero at 0.38 eV, but with an ε₂ of 209 that is too damped to count as a plasmon. The lowest zero that is sharp, or has little loss, is the plasmon at 12.64 eV.", "Up to 8 eV, the mean ε₂ of the transitions between bands has a local peak of 108 at 0.5 eV. For light polarised along c, the ε₂ of the transitions between bands is already over 1 at 0.3 eV, the lowest energy that is looked at, so no onset is given. A clear window, in which it stays under 1 just above the plasmon, is looked for only where the plasmon lies under 5 eV.", "At 633 nm, by axis, ε is 0.27 + 21i along a, 0.25 + 22i along b and −11 + 11i along c. Depending on the polarisation, it reflects 54% along a, 55% along b and 70% along c, a contrast of 16 points.", "The absorption of a small sphere of it in water has no strong, clear peak between 0.5 and 5 eV, but rises to 67 μm² per μm³ by 5 eV. The sphere's plasmon needs ε₁ near −3.5 and a small ε₂.", "From 5.11 eV to 7.63 eV, ε₁ is negative for one polarisation and positive for another, and that is the widest of several such stretches. But to count as hyperbolic it has to be larger in size than ε₂ in both, and no such range is 0.05 eV wide. Within that stretch it comes nearest at 5.75 eV, where ε is 1.9 + 5.6i along a, 0.21 + 6.7i along b and −2.0 + 6.0i along c."]}, "run_times": {"this_property": ["r²SCAN single point with independent-particle optics (11 atoms, 300 k-points, 150-point k-mesh for the optics, 173 bands, k·p interpolation between the k-points): 4.2 min on 4 vCPUs (Intel Xeon)."]}}